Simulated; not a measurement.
{"formula": "Co3Ir", "space_group": "Pnma", "property": "Mössbauer parameters", "of": {"nucleus": "193Ir"}, "method": {"name": "r²SCAN", "program": "dft", "known_error": "These runs use the DFT code's usual PAW data, as the ground state did."}, "notes": ["The hyperfine field rests on the calculated magnetic order, leaves out its orbital and dipolar parts, which can be as large, and isn't given as a value. It has hardly been tested at this nucleus, and may be several times off.", "Spin–orbit coupling is left out, which can move the gradients at and beside Ir. In our tests it moved some heavy elements' by next to nothing, and Bi's in Bi₂Se₃ by over half.", "The gradients are those of the magnetic state, whose order, uneven filling of the orbitals or slight distortion can give a site a gradient or an asymmetry that the structure's symmetry forbids.", "The remaining notes are on the crystal's structure and ground state.", "r²SCAN puts the magnetic metals Cr, Fe and Co too low in energy beside many of their compounds, so one that has been made can seem unstable, most of all where that element is among its competing phases.", "r²SCAN can give a metal moments that are too large, or that the real one lacks, and can choose the wrong order."], "values": {"sites": {"Ir": {"isomer_shift_mm_per_s": 0.97, "quadrupole_splitting_mm_per_s": -0.22, "Vzz_1e21_V_per_m2": -1.41, "asymmetry": 0.42, "Vzz_axis": "at 34° to its shortest bond (to Co)", "contact_hyperfine_field_T": null}}}, "structure": {"cell": {"a": 4.485, "b": 8.284, "c": 5.098}, "sites": [["Co", "4c", 0.0783, 0.25, 0.1285], ["Co", "8d", 0.2454, 0.5048, 0.8704], ["Ir", "4c", 0.0737, 0.25, 0.6223]], "relaxed_in": "r²SCAN", "starting_structure": "a calculated one from the Alexandria database"}, "ground_state": {"method": "r²SCAN", "program": "dft", "energy_above_hull_meV_per_atom": 15, "magnetic_order": "ferromagnetic"}, "notes_on_the_results": {"notes": ["The parameters are for atoms at rest. Velocities are for the γ ray of 73 keV. The splitting has the sign of eQVzz, for the ground level's tabulated quadrupole moment Q of +751 mb (Stone, IAEA, INDC(NDS)-0833, 2021).", "At Ir the calculation gives a contact hyperfine field of −71.6 T, counted as positive along the crystal's net spin moment.", "By Löwdin's projections in the DFT code, Ir's d orbitals hold 8.06 electrons, and dxy + dx²−y² − (dxz + dyz)/2 − dz² is +0.05, with z along the axis of Vzz. These counts move charge from anions to cations, so they compare only between sites with like neighbours, and to about 0.03 electron. A positive imbalance makes Vzz more positive, but uneven p orbitals, which aren't counted, often outweigh it.", "The isomer shift is against Ir metal, from the density at the nucleus by a straight line that is fitted to the measured shifts of 7 sites. So few sites make the known error itself unsure, and five of them are complex ions, which we calculated in salts of our own choice."]}, "run_times": {"this_property": ["r²SCAN single point with electric field gradients (16 atoms, 980 k-points, spin-polarised): 3.6 min on 16 vCPUs (Intel Xeon).", "r²SCAN single point with electric field gradients on a coarser k-mesh as a check (16 atoms, 448 k-points, spin-polarised): 66 s on 16 vCPUs (Intel Xeon).", "r²SCAN single point (16 atoms, 448 k-points, spin-polarised): 66 s on 16 vCPUs (AMD EPYC).", "Together these used 93 vCPU-minutes."]}}